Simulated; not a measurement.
{"formula": "LuVO4", "space_group": "I4_1/amd", "property": "infrared spectrum", "method": {"name": "r²SCAN, from the harmonic vibrations at Γ and the Born charges", "program": "dft", "known_error": "In our tests of r²SCAN on 200 measured infrared and Raman lines of 41 crystals, half of the frequencies were within 1.6% and nine in ten within 7%, soft ones worst, but no intensity was compared with a measurement."}, "notes": ["By symmetry, the optical modes are 2A1g + 4B1g + B2g + 5Eg, seen in Raman spectra alone; 3A2u + 4Eu, seen in infrared spectra alone; and A1u + A2g + B1u + 2B2u, seen in neither.", "The lines are at their harmonic, transverse frequencies. Stability away from Γ wasn't calculated. Only some are described one by one, mostly the strongest. Intensities are areas, averaged over directions and for a mole of the formula as it's written. A relative one has the largest as 100, and is null where symmetry forbids the line. Brackets give the direction of the field that is absorbed. Only the main shares of the kinetic energy are given. A line with no motion named may still stretch bonds.", "The remaining notes are on the crystal's structure and ground state.", "In our tests on thirteen oxides of pentavalent V, the gap in r²SCAN was from 13% narrower than the measured one to 30% wider, and more often wider."], "structure": {"origin_choice": 2, "cell": {"a": 7.017, "c": 6.214}, "sites": [["Lu", "4a", 0, 0.75, 0.125], ["V", "4b", 0, 0.25, 0.375], ["O", "16h", 0, 0.0632, 0.1995]], "relaxed_in": "r²SCAN", "starting_structure": "a measured one from the Crystallography Open Database"}, "values": {"infrared_active_lines": 7, "strongest_line_cm-1": 799, "its_intensity_km_per_mol": 2851, "total_intensity_km_per_mol": 5544, "highest_polar_longitudinal_frequency_cm-1": 972, "lines": [{"frequency_cm-1": 97, "symmetry": "B1u", "relative_intensity": null, "raman_active": false, "kinetic_energy": "O 100%", "motion": "turns VO₄ groups"}, {"frequency_cm-1": 182, "symmetry": "Eu (⊥ c)", "relative_intensity": 11, "raman_active": false, "kinetic_energy": "O 35%, Lu 34%, V 31%"}, {"frequency_cm-1": 190, "symmetry": "A2u (∥ c)", "relative_intensity": 18, "raman_active": false, "kinetic_energy": "O 50%, Lu 37%", "motion": "shifts VO₄ groups"}, {"frequency_cm-1": 243, "symmetry": "Eu (⊥ c)", "relative_intensity": 5, "raman_active": false, "kinetic_energy": "O 94%", "motion": "stretches Lu–O"}, {"frequency_cm-1": 799, "symmetry": "Eu (⊥ c)", "relative_intensity": 100, "raman_active": false, "kinetic_energy": "O 68%, V 32%", "motion": "stretches V–O antisymmetrically"}, {"frequency_cm-1": 828, "symmetry": "A2u (∥ c)", "relative_intensity": 58, "raman_active": false, "kinetic_energy": "O 63%, V 37%", "motion": "stretches V–O antisymmetrically"}, {"frequency_cm-1": 922, "symmetry": "A1g", "relative_intensity": null, "raman_active": true, "kinetic_energy": "O 100%", "motion": "stretches V–O symmetrically"}], "all_absorbing_lines_cm-1": [182, 190, 243, 315, 449, 799, 828], "their_relative_intensities": [11, 18, 5, 0, 2, 100, 58]}, "measured": ["The measured highest Raman-active phonon that isn't an LO mode is 900 cm⁻¹, by Raman spectroscopy, on a single crystal (Rafailov et al., Crystals, 2020).", "A measured frequency includes anharmonicity, which a harmonic one leaves out, and a mode that the measurement doesn't see can lie higher."], "ground_state": {"method": "r²SCAN", "program": "dft", "energy_above_hull_meV_per_atom": 0, "magnetic_order": "none"}, "notes_on_the_results": {"notes": ["The Born charges, as means over directions and each element's atoms, are 4.32 for Lu, 3.88 for V and −2.05 for O."]}, "run_times": {"this_property": ["r²SCAN DFPT Γ-point phonons, permittivity and Born charges with their ground state (12 atoms, 4×4×4 k-mesh): 2.5 min on 16 vCPUs (AMD EPYC)."]}}